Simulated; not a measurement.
{"reaction": "SiH3(OMe) → SiH2(OMe) + H", "what": "Loss of H from methoxysilane as a radical, in the gas", "ligands": {"OMe": "methoxo"}, "about": "Each species is calculated as one uncharged molecule in vacuum, in its lowest form found, whatever its form in a real solid, liquid or vapour. Molecules are chosen to fill series, and some have never been made.", "series": ["Loss of H from MH3(OMe) as a radical, in the gas", "Loss of X from Si(OMe)X3 as a radical, in the gas", "Loss of H from SiH3Z as a radical, in the gas", "Loss of H from SiHₙ(OMe)₄₋ₙ as a radical, in the gas"], "method": {"program": "The DFT code, in Gaussian basis sets, with all electrons and scalar relativity (X2C).", "structures": "Shapes, conformers and spins were searched with the learned potential OrbMol-v2. The lowest few of each spin were then relaxed in PBE0-D3(BJ), which also gave the harmonic vibrations. That used x2c-TZVPPall on C and H, and the energies' basis on other atoms.", "energies": "Single points on those structures, each with a search for lower electronic states, in x2c-TZVPPall (quadruple zeta from K on) with added diffuse functions, and with no counterpoise correction. Open shells are unrestricted, and so is a singlet where that lowers it. Each species has the spin that is lowest in ωB97M-V, which is the main method. ωB97M(2) is a double hybrid.", "CCSD(T)": "On restricted Hartree–Fock orbitals, in x2c-TZVPPall, plus MP2's change on going to x2c-QZVPPall with added diffuse functions. Hf to Hg instead have cc-pwCVTZ-PP and cc-pwCVQZ-PP, with core potentials. The valence is correlated, with any shells just under it, and the rest is frozen. It isn't extrapolated to a complete basis.", "thermal_terms": "An ideal gas at 1 bar, of rigid rotors with PBE0-D3(BJ)'s unscaled harmonic vibrations. The entropy of modes under about 100 cm⁻¹ is damped by Grimme's formula. Only one conformer counts, so entropies and free energies of floppy molecules are rough. All the methods share these terms, and the spin–orbit shift.", "charges_and_bond_orders": "Intrinsic charges and spin populations come from the DFT code's own form of intrinsic atomic orbitals, and bond orders are Wiberg–Mayer indices in similar orbitals.", "spin_orbit_coupling": "Only degenerate radicals' first-order lowering is counted, from their PBE0 orbitals, or for a free atom from the DFT code's built-in PBE atom."}, "check_against_measurements": "On 36 measured main-group bond enthalpies (nearly all to H, halogens or alkyls, and none of them to Ga or In), ωB97M-V is off by a mean of 10 kJ/mol (3.1%), and passes the marks that were set beforehand. Its changes between like molecules are 18% off, and 40 of the 40 clear ones have the right sign. The other methods' mean errors are PBE0-D3(BJ) 4.7% on 39, r²SCAN-D4 5.4% on 39, ωB97M(2) 3.3%, CCSD(T) 3.3% on 38. Cases that the two ωB97M functionals were probably fitted to don't count for those.", "check_of_the_search": "Of 139 random reactions that were searched again, with 2.5 times the effort and other random starts, 0 of 263 species and 2 of 32 saddles came out over 4 kJ/mol lower. The largest fall in a barrier was 41 kJ/mol (13%). The reaction enthalpies moved by a mean of 0.1 kJ/mol (0.04%). That leaves out 1 whose repeat hadn't ended.", "products_less_reactants": {"enthalpy_at_298_K_kJ_per_mol": {"ωB97M-V": 388.9, "PBE0-D3(BJ)": 366.0, "r²SCAN-D4": 367.2, "ωB97M(2)": 388.5, "CCSD(T)": 387.9}, "agreement": "The 5 values agree on its sign. They span 23 kJ/mol, or 6% of ωB97M-V's.", "its_parts_kJ_per_mol": {"ωB97M-V electronic energy": 408.2, "spin–orbit shift": 0.0, "PBE0-D3(BJ) zero-point energy": -25.1, "heating to 298 K": 5.8}, "PBE0-D3(BJ)_entropy_at_298_K_J_per_mol_K": 123, "ωB97M-V_Gibbs_energy_at_1_bar_kJ_per_mol": {"298 K": 352, "500 K": 327, "700 K": 300}, "D3(BJ)_dispersion's_part_of_PBE0's_value_kJ_per_mol": 0.8}, "the_broken_bond_in_PBE0-D3(BJ)": {"ligand": "H", "distances_Å": {"Si–H": 1.489}, "bond_order": 0.91, "relaxed_force_constant_N_per_m": 276, "ligand's_intrinsic_charge_e": -0.16, "ligand's_Bader_charge_e": -0.68, "electronic_energy_to_part_the_unrelaxed_fragments_kJ_per_mol": 385, "their_relaxation_afterwards_kJ_per_mol": {"the rest": -1, "the ligand": 0}}, "ceilings_on_the_rate": {"method": "A rough ceiling, as no path was searched: the equilibrium constant, times the rate at which the two products would rejoin if every collision of hard spheres 5 Å across did so, and at most kT/h. A barrier to rejoining, a change of spin or the need to line up makes the real rate lower, perhaps by powers of ten. It's the forward rate alone, in the high-pressure limit, so a small molecule at a reactor's pressure can be far slower, and a surface far faster. The rates aren't checked against measurements, and an error of 10 kJ/mol changes one 8-fold at 300 °C. The methods share their entropies, whose error can be tenfold too, and isn't in the spread.", "200 °C": {"log10_of_the_rate_per_s": {"ωB97M-V": -25.9, "PBE0-D3(BJ)": -23.3, "r²SCAN-D4": -23.5, "ωB97M(2)": -25.8, "CCSD(T)": -25.8}, "spread_across_methods_in_powers_of_ten": 2.5, "in_ωB97M-V": {"set_by": "the products' parting", "ΔH_kJ_per_mol": 391, "log10_of_the_prefactor_of_exp(−ΔH/RT)_per_s": 17.3}}, "300 °C": {"log10_of_the_rate_per_s": {"ωB97M-V": -18.4, "PBE0-D3(BJ)": -16.3, "r²SCAN-D4": -16.4, "ωB97M(2)": -18.3, "CCSD(T)": -18.3}, "spread_across_methods_in_powers_of_ten": 2.1, "in_ωB97M-V": {"set_by": "the products' parting", "ΔH_kJ_per_mol": 392, "log10_of_the_prefactor_of_exp(−ΔH/RT)_per_s": 17.4}}, "400 °C": {"log10_of_the_rate_per_s": {"ωB97M-V": -13.1, "PBE0-D3(BJ)": -11.3, "r²SCAN-D4": -11.4, "ωB97M(2)": -13.1, "CCSD(T)": -13.0}, "spread_across_methods_in_powers_of_ten": 1.8, "in_ωB97M-V": {"set_by": "the products' parting", "ΔH_kJ_per_mol": 393, "log10_of_the_prefactor_of_exp(−ΔH/RT)_per_s": 17.4}}}, "species": [{"species": "SiH3(OMe)", "name": "methoxysilane", "formula": "CH6OSi", "spin": "singlet", "starts_relaxed": {"by the learned potential": 16, "by DFT, until clearly higher": 1}, "in_PBE0-D3(BJ)": {"bonds_to_the_centre": [{"ligand": "H", "count": 2, "distances_Å": {"Si–H": 1.489}, "bond_order": 0.91, "relaxed_force_constant_N_per_m": 276, "ligand's_intrinsic_charge_e": -0.16}, {"ligand": "H", "count": 1, "distances_Å": {"Si–H": 1.479}, "bond_order": 0.95, "relaxed_force_constant_N_per_m": 291, "ligand's_intrinsic_charge_e": -0.13}, {"ligand": "OMe", "count": 1, "distances_Å": {"Si–O": 1.642}, "bond_order": 0.79, "relaxed_force_constant_N_per_m": 468, "ligand's_intrinsic_charge_e": -0.45}], "angles_degrees": {"H–Si–H": [108, 110], "H–Si–O": [107, 111]}, "centre's_charge_e": {"intrinsic": 0.91, "Bader": 2.86}, "dipole_moment_D": 1.08, "highest_filled_level_eV": -8.21, "orbital_gap_eV": 8.01, "zero_point_energy_kJ_per_mol": 175.9, "entropy_at_298_K_J_per_mol_K": 297, "strongest_harmonic_infrared_bands_[cm⁻¹,km/mol]": [[953, 134], [974, 188], [1150, 164], [2197, 238], [2254, 102]], "atoms_Å": "Si 0.000 0.000 0.000; H -0.521 1.389 -0.130; H 0.545 -0.158 1.377; H 1.055 -0.252 -1.005; C -2.361 -1.144 0.496; O -1.189 -1.097 -0.285; H -2.133 -1.347 1.548; H -2.991 -1.948 0.117; H -2.921 -0.204 0.435"}}, {"species": "SiH2(OMe)", "name": "dihydrido(methoxo)silicon", "formula": "CH5OSi", "spin": "doublet", "⟨S²⟩_in_ωB97M-V": 0.751, "starts_relaxed": {"by the learned potential": 24, "by DFT, until clearly higher": 3}, "in_PBE0-D3(BJ)": {"bonds_to_the_centre": [{"ligand": "H", "count": 1, "distances_Å": {"Si–H": 1.498}, "bond_order": 0.93, "relaxed_force_constant_N_per_m": 261, "ligand's_intrinsic_charge_e": -0.14}, {"ligand": "H", "count": 1, "distances_Å": {"Si–H": 1.487}, "bond_order": 0.95, "relaxed_force_constant_N_per_m": 275, "ligand's_intrinsic_charge_e": -0.11}, {"ligand": "OMe", "count": 1, "distances_Å": {"Si–O": 1.645}, "bond_order": 0.88, "relaxed_force_constant_N_per_m": 461, "ligand's_intrinsic_charge_e": -0.43}], "angles_degrees": {"H–Si–H": [111], "H–Si–O": [106, 110]}, "centre's_charge_e": {"intrinsic": 0.68, "Bader": 2.14}, "centre's_intrinsic_spin_population": 0.85, "dipole_moment_D": 1.19, "highest_filled_level_eV": -5.83, "orbital_gap_eV": 3.72, "zero_point_energy_kJ_per_mol": 150.7, "entropy_at_298_K_J_per_mol_K": 305, "strongest_harmonic_infrared_bands_[cm⁻¹,km/mol]": [[789, 104], [902, 81], [1148, 189], [2132, 96], [2202, 131]], "atoms_Å": "Si 0.000 0.000 0.000; H -0.678 -1.332 0.092; H -0.961 1.110 0.234; C 1.319 -0.755 -2.222; O 0.582 0.222 -1.522; H 1.334 -0.477 -3.276; H 0.864 -1.747 -2.128; H 2.349 -0.805 -1.859"}}, {"species": "H", "name": "hydrogen atom", "formula": "H", "smiles": "[H]", "spin": "doublet", "⟨S²⟩_in_ωB97M-V": 0.75}], "run_times": ["search over shapes, conformers and spins, with the learned potential OrbMol-v2, 2 runs (8 to 9 atoms): 15 to 38 s each on 4 vCPUs (AMD EPYC).", "PBE0-D3(BJ) relaxations and vibrations, in the DFT code, 3 runs (1 to 9 atoms): 4 to 70 s each on 4 vCPUs (AMD EPYC, Intel Xeon).", "single points in four functionals, with PBE0's charges and bond orders, in the DFT code, 3 runs (1 to 9 atoms): 7 to 37 s each on 4 vCPUs (AMD EPYC, Intel Xeon).", "CCSD(T) in a triple-zeta basis, and MP2 in a quadruple-zeta one, in the DFT code, 2 runs (8 to 9 atoms): 10 to 23 s each on 8 vCPUs (AMD EPYC).", "CCSD(T) in a triple-zeta basis, and MP2 in a quadruple-zeta one, in the DFT code (1 atoms): 2 s on 4 vCPUs (AMD EPYC).", "PBE0-D3(BJ) single points of the two unrelaxed fragments, in the DFT code (8 atoms): 5 s on 4 vCPUs (AMD EPYC)."]}